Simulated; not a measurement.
{"formula": "CeMgSn2", "space_group": "I-42m", "property": "Mössbauer parameters", "of": {"nucleus": "119Sn"}, "method": {"name": "r²SCAN", "program": "dft", "known_error": "In our tests its isomer shifts missed 27 measured ones by 0.12 mm/s on average, and its splittings were typically a quarter off, and too large for tin(II)."}, "notes": ["The parameters are for atoms at rest. Velocities are for the γ ray of 23.87 keV. The splitting has the sign of eQVzz, for the excited level's tabulated quadrupole moment Q of −132 mb (Stone, IAEA, INDC(NDS)-0833, 2021). A site's number counts its element's sites in the structure's order.", "The hyperfine field rests on the calculated magnetic order, leaves out its orbital and dipolar parts, and isn't given as a value. At Sb in Pd₂MnSb it was 15% too large (Phys. Rev. C 13, OSTI 7362589).", "The isomer shift is against CaSnO₃ or SnO₂, from the density at the nucleus by a straight line that is fitted to the measured shifts of 27 sites. How well it ranks similar crystals hasn't been tested.", "Spin–orbit coupling is left out, which can move the gradients at and beside Ce and Sn. In our tests it moved some heavy elements' by next to nothing, and Bi's in Bi₂Se₃ by over half.", "The gradients are those of the magnetic state, whose order, uneven filling of the orbitals or slight distortion can give a site a gradient or an asymmetry that the structure's symmetry forbids.", "Where the asymmetry is near 1, the signs and Vzz's axis say little.", "The remaining notes are on the crystal's structure and ground state.", "r²SCAN leaves the 4f electron of trivalent Ce at the Fermi level, which can make an insulator a metal. A partly filled 4f shell has several states in r²SCAN, and a calculation can end in one that is up to 0.1 eV per atom above the lowest.", "r²SCAN can give a metal moments that are too large, or that the real one lacks, and can choose the wrong order."], "caution": "The crystal's structure or ground state is in some doubt; see the notes after the results.", "values": {"sites": {"Sn1": {"isomer_shift_mm_per_s": 2.22, "quadrupole_splitting_mm_per_s": 2.26, "Vzz_1e21_V_per_m2": 23.7, "asymmetry": 0.98, "contact_hyperfine_field_T": null}, "Sn2": {"isomer_shift_mm_per_s": 1.94, "quadrupole_splitting_mm_per_s": 0.69, "Vzz_1e21_V_per_m2": -7.95, "asymmetry": 0.53, "Vzz_axis": "at right angles to c", "contact_hyperfine_field_T": null}}, "mean_isomer_shift_mm_per_s": 2.08}, "structure": {"cell": {"a": 8.307, "c": 12.385}, "sites": [["Ce", "4d", 0, 0.5, 0.25], ["Ce", "4e", 0, 0, 0.1581], ["Mg", "8i", 0.1671, 0.1671, 0.3954], ["Sn", "8f", 0.3228, 0, 0], ["Sn", "8i", 0.1924, 0.1924, 0.6555]], "relaxed_in": "r²SCAN", "starting_structure": "a calculated one from the Open Quantum Materials Database"}, "ground_state": {"method": "r²SCAN", "program": "dft", "energy_above_hull_meV_per_atom": 8, "magnetic_order": "ferromagnetic", "kind_of_order_is_decided_in_this_method": false}, "notes_on_the_results": {"notes": ["At Sn1 the asymmetry is so near 1 that the quadrupole splitting and Vzz have no sign.", "At Sn1 the calculation gives a contact hyperfine field of −10.9 T, counted as positive along the crystal's net spin moment.", "At Sn2 the calculation gives a contact hyperfine field of −5.2 T, counted as positive along the crystal's net spin moment.", "By Löwdin's projections, Sn1's valence shell holds 1.50 s and 2.90 p electrons, of which the p orbital along the axis of Vzz holds 0.79 electrons, and the two across it 1.06 each on average; Sn2's valence shell holds 1.48 s and 3.36 p electrons, of which the p orbital along the axis of Vzz holds 1.12 electrons, and the two across it 1.12 each on average. These counts move charge from anions to cations, so they compare only between sites with like neighbours, and to about 0.03 electron. In our tests such counts followed large changes of a gradient, but not always those of about 10%. In a few test crystals an s electron was worth about +3.6 mm/s of shift, and a p electron −0.4.", "The remaining notes are on the crystal's structure and ground state.", "The magnetic order is undecided, since the states that were compared may fill their orbitals differently.", "Spin–orbit coupling takes the ground state's density of states at the Fermi level from 0.23 to 0.93 per eV per atom. So large a change may come from a sharp peak, and is then unreliable."]}, "run_times": {"this_property": ["r²SCAN single point with electric field gradients, 2 runs (16 atoms, spin-polarised): 3.4 min (200 k-points) and 6.5 min (432 k-points) on 16 vCPUs (AMD EPYC).", "r²SCAN single point (16 atoms, 200 k-points, spin-polarised): 2.4 min on 16 vCPUs (AMD EPYC).", "Together these used 3.2 vCPU-hours."]}}